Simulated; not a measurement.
{"formula": "CaFeV(P2O7)2", "space_group": "P1", "property": "electric field gradients and quadrupole couplings", "method": {"name": "r²SCAN+U (U = 2.5 eV on Fe and 1 eV on V)", "program": "dft", "known_error": "In our tests on 74 crystals, none a known magnet or with a U, 83 quadrupole couplings lay typically 10% from the measured ones, but small ones can be far off, and in four salts with nearly degenerate d orbitals Fe's Mössbauer splittings were mostly 1.6 to 3 times too large."}, "notes": ["The gradients are for atoms at rest. Vzz is the tensor's principal value of largest size. A coupling is the size of eQVzz/h, for the isotope's tabulated quadrupole moment Q (Stone, IAEA, INDC(NDS)-0833, 2021). A site's number counts its element's sites in the structure's order.", "The gradients are those of the magnetic state, whose order, uneven filling of the orbitals or slight distortion can give a site a gradient or an asymmetry that the structure's symmetry forbids. Where it makes a site's atoms differ, the largest is given. An NQR line leaves out the hyperfine field of that order, which would split it.", "The remaining notes are on the crystal's structure and ground state.", "In our tests on oxides, the gap in r²SCAN with a U missed measured ones by 0.5 eV on average, and was about as often too wide as too narrow.", "r²SCAN+U can choose the wrong magnetic order, or give one to a crystal that really has none."], "caution": "The crystal's structure or ground state is in some doubt; see the notes after the results.", "values": {"sites": {"Ca": {"Vzz_1e21_V_per_m2": -5.32, "asymmetry": 0.57, "isotope": "43Ca", "quadrupole_coupling_size_MHz": 5.25, "highest_NQR_line_MHz": 1.09}, "Fe": {"Vzz_1e21_V_per_m2": 16.5, "asymmetry": 0.22}, "V": {"Vzz_1e21_V_per_m2": 7.37, "asymmetry": 0.71, "Vzz_axis": "at 26° to its shortest bond (to O)", "isotope": "51V", "quadrupole_coupling_size_MHz": 9.27, "highest_NQR_line_MHz": 1.88}, "P1": {"Vzz_1e21_V_per_m2": 6.61, "asymmetry": 0.25}, "P2": {"Vzz_1e21_V_per_m2": 5.05, "asymmetry": 0.76}, "P3": {"Vzz_1e21_V_per_m2": 6.69, "asymmetry": 0.41}, "P4": {"Vzz_1e21_V_per_m2": 3.84, "asymmetry": 0.7}, "O1": {"Vzz_1e21_V_per_m2": 9.67, "asymmetry": 0.19, "isotope": "17O", "quadrupole_coupling_size_MHz": 5.98, "highest_NQR_line_MHz": 1.78}, "O2": {"Vzz_1e21_V_per_m2": 8.14, "asymmetry": 0.51, "isotope": "17O", "quadrupole_coupling_size_MHz": 5.04, "highest_NQR_line_MHz": 1.44}, "O3": {"Vzz_1e21_V_per_m2": 12.7, "asymmetry": 0.52, "isotope": "17O", "quadrupole_coupling_size_MHz": 7.85, "highest_NQR_line_MHz": 2.25}, "O4": {"Vzz_1e21_V_per_m2": 9.04, "asymmetry": 0.53, "isotope": "17O", "quadrupole_coupling_size_MHz": 5.6, "highest_NQR_line_MHz": 1.6}, "O5": {"Vzz_1e21_V_per_m2": 9.56, "asymmetry": 0.26, "isotope": "17O", "quadrupole_coupling_size_MHz": 5.92, "highest_NQR_line_MHz": 1.75}, "O6": {"Vzz_1e21_V_per_m2": 12.6, "asymmetry": 0.19, "isotope": "17O", "quadrupole_coupling_size_MHz": 7.8, "highest_NQR_line_MHz": 2.32}, "O7": {"Vzz_1e21_V_per_m2": 8.55, "asymmetry": 0.28, "isotope": "17O", "quadrupole_coupling_size_MHz": 5.29, "highest_NQR_line_MHz": 1.56}, "O8": {"Vzz_1e21_V_per_m2": 10.0, "asymmetry": 0.21, "isotope": "17O", "quadrupole_coupling_size_MHz": 6.21, "highest_NQR_line_MHz": 1.85}, "O9": {"Vzz_1e21_V_per_m2": 8.21, "asymmetry": 0.41, "isotope": "17O", "quadrupole_coupling_size_MHz": 5.08, "highest_NQR_line_MHz": 1.48}, "O10": {"Vzz_1e21_V_per_m2": 9.77, "asymmetry": 0.17, "isotope": "17O", "quadrupole_coupling_size_MHz": 6.05, "highest_NQR_line_MHz": 1.8}, "O11": {"Vzz_1e21_V_per_m2": 9.2, "asymmetry": 0.29, "isotope": "17O", "quadrupole_coupling_size_MHz": 5.7, "highest_NQR_line_MHz": 1.68}, "O12": {"Vzz_1e21_V_per_m2": 8.22, "asymmetry": 0.63, "isotope": "17O", "quadrupole_coupling_size_MHz": 5.09, "highest_NQR_line_MHz": 1.43}, "O13": {"Vzz_1e21_V_per_m2": 9.47, "asymmetry": 0.17, "isotope": "17O", "quadrupole_coupling_size_MHz": 5.86, "highest_NQR_line_MHz": 1.75}, "O14": {"Vzz_1e21_V_per_m2": 9.06, "asymmetry": 0.27, "isotope": "17O", "quadrupole_coupling_size_MHz": 5.61, "highest_NQR_line_MHz": 1.66}}}, "structure": {"cell": {"a": 4.911, "b": 6.754, "c": 8.569, "alpha": 85.54, "beta": 86.99, "gamma": 76.21}, "sites": [["Ca", "1a", -0.0399, 0.0562, -0.0291], ["Fe", "1a", 0.4627, 0.6809, 0.8569], ["V", "1a", 0.8603, 0.2791, 0.3869], ["P", "1a", 0.0045, 0.5084, 0.0711], ["P", "1a", 0.2699, 0.4824, 0.5637], ["P", "1a", 0.4256, 0.1253, 0.1692], ["P", "1a", 0.9483, 0.8795, 0.6293], ["O", "1a", 0.0304, 0.3758, 0.5488], ["O", "1a", 0.1393, 0.9432, 0.7393], ["O", "1a", 0.1358, 0.7194, 0.5177], ["O", "1a", 0.1155, 0.6949, 0.0194], ["O", "1a", 0.2304, 0.1107, 0.3085], ["O", "1a", 0.2668, 0.3153, 0.0544], ["O", "1a", 0.3739, 0.4584, 0.7266], ["O", "1a", 0.4922, 0.428, 0.4329], ["O", "1a", 0.4795, 0.959, 0.0547], ["O", "1a", 0.7261, 0.7931, 0.7156], ["O", "1a", 0.7082, 0.1641, 0.2074], ["O", "1a", 0.7912, 0.4624, 0.9671], ["O", "1a", 0.8177, 0.0559, 0.5117], ["O", "1a", 0.9171, 0.4993, 0.2456]], "relaxed_in": "r²SCAN+U (U = 2.5 eV on Fe and 1 eV on V)", "starting_structure": "a calculated one from the Alexandria database"}, "ground_state": {"method": "r²SCAN+U", "program": "dft", "energy_above_hull_meV_per_atom": 74, "magnetic_order": "ferromagnetic", "kind_of_order_is_decided_in_this_method": false}, "notes_on_the_results": {"notes": ["By Löwdin's projections, V's d orbitals hold 3.04 electrons, and dxy + dx²−y² − (dxz + dyz)/2 − dz² is +0.58, with z along the axis of Vzz. These counts move charge from anions to cations, so they compare only between sites with like neighbours, and to about 0.03 electron. A positive imbalance makes Vzz more positive, but uneven p orbitals, which aren't counted, often outweigh it.", "The remaining notes are on the crystal's structure and ground state.", "The crystal's relaxation moved far from the starting structure.", "Another structure of this formula, one from the Materials Project in space group P1 too but with its atoms arranged differently, lies 55 meV per atom below the crystal.", "The magnetic order is undecided, since the lowest states are too close to rank with confidence.", "The electrons with a U may settle in several states, and this is the lowest that a search found in this cell."]}, "run_times": {"this_property": ["r²SCAN+U single point with electric field gradients (21 atoms, 168 k-points, spin-polarised): 3.4 min on 16 vCPUs (Intel Xeon).", "r²SCAN+U single point (21 atoms, 168 k-points, spin-polarised): 4.8 min on 16 vCPUs (Intel Xeon).", "Together these used 2.2 vCPU-hours."]}}